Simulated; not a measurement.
{"formula": "C6H6N2O4", "space_group": "Pc", "property": "relaxed structure and formation energy", "method": {"name": "r²SCAN+rVV10", "program": "dft", "known_error": "On molecular and organic crystals with hydrogen in our tests, none with a Hubbard U, it put 14 formation energies 0.1 eV per atom below their measured enthalpies, and made volumes 5% too small, on average. Its competing phases and elements may have used any of our builds. Put on one zero, their energies agreed within 0.13 meV per atom in nine of ten, but about one magnetic run in fifty ended in another state."}, "notes": ["The hull is built from a list of measured and predicted phases of these elements, in the same method. Most of those were relaxed by a learned potential and then loosely by DFT, which in a few left the potential's cell as it was.", "The formation energy leaves out zero-point energy, which matters with so much hydrogen, and in our tests those of compounds rich in N–H bonds lay 0.06 to 0.19 eV per atom below their measured enthalpies.", "The cohesive energy is relative to free atoms, and not to free molecules.", "An organic compound can lie far above the hull and still keep, since its bonds change only over high barriers.", "The groups are judged by their atoms' distances, and leave out bonds to metals.", "A label such as C1 counts that element's sites, in the structure's order.", "The formation energy is relative to graphite, H₂ molecules, O₂ molecules and N₂ molecules.", "Our list of phases has no other structure of this formula, so none was compared.", "In a crystal of molecules, the gap in r²SCAN+rVV10 was typically 35 to 45% narrower than by G₀W₀ in our tests."], "values": {"formation_energy_eV_per_atom": -0.546, "energy_above_hull_meV_per_atom": 148, "cohesive_energy_eV_per_atom": 5.06, "band_gap_eV": 3.85, "gap_is_direct": false, "least_direct_gap_eV": 3.92, "density_g_per_cm3": 1.78, "volume_Å3_per_atom": 8.82, "magnetic_order": "none", "covalent_groups_of_non_metals_per_formula_unit": {"C6H6N2O4": 1}, "dimensions_of_bonding": 0, "is_polar": true, "nearest_neighbours_Å": {"H–N": 1.03, "H–O": 1.04, "C–H": 1.08, "C–O": 1.22, "C–N": 1.36}, "neighbours": {"C1": "2 H at 1.09 Å (108° apart), 1 N at 1.45 Å and 1 C at 1.51 Å (N–C–C 114°)", "C2": "1 O at 1.22 Å and 2 N at 1.37 and 1.39 Å", "C3": "2 O at 1.22 and 1.30 Å (124° apart) and 1 C at 1.51 Å", "C4": "1 H at 1.08 Å and 2 C at 1.35 and 1.42 Å (C–C–C 119°)", "C5": "1 H at 1.08 Å, 1 C at 1.35 Å and 1 N at 1.36 Å (C–C–N 122°)", "C6": "1 O at 1.25 Å, 1 N at 1.37 Å and 1 C at 1.42 Å", "H1, H4, H5 and H6": "1 C at 1.08 to 1.09 Å", "H2": "1 N at 1.03 Å, facing 1 O at 1.73 Å (N–H···O 176°)", "H3": "1 O at 1.04 Å, facing 1 O at 1.47 Å (O–H···O 170°)", "O1, O2 and O4": "1 C at 1.22 to 1.25 Å", "O3": "1 H at 1.04 Å and 1 C at 1.30 Å", "N1": "1 H at 1.03 Å and 2 C at 1.37 Å (C–N–C 127°)", "N2": "3 C (1 at 1.36, 1 at 1.39 and 1 at 1.45 Å)"}, "lowest_mixture_of_other_formulas": [{"formula": "NH4HCO3", "space_group": "Pccn", "share_of_atoms": 0.556, "formation_energy_eV_per_atom": -0.965, "structure_is_from": "the Materials Project"}, {"formula": "C3H3O3N3", "space_group": "C2/c", "share_of_atoms": 0.222, "formation_energy_eV_per_atom": -0.711, "structure_is_from": "the Materials Project"}, {"formula": "C", "share_of_atoms": 0.222}], "energy_above_that_mixture_meV_per_atom": 148}, "measured": ["Measured at 298 K: a = 5.100 Å, b = 4.627 Å, c = 15.011 Å and β = 107.09° (Acta Crystallographica E, 2005; COD 2206398). The relaxed volume is 6.2% smaller. In the measured cell, the relaxed fractional coordinates put every atom but H within 0.15 Å of its measured place, and every H within 0.34 Å. A measured place of H is often rough, above all where it was found with X-rays, which hardly see H and put it too near the atom that it is bonded to. One C atom's nearest O in the measured crystal lies at 1.23 Å, and in the relaxed one those two lie 1.25 Å apart. Either the calculation or the measurement may be at fault, since published coordinates are often much less sure than the cell.", "Measured: volume 9.41 Å³/atom (298 K, diffraction)."], "structure": {"cell": {"a": 5.037, "b": 4.461, "c": 14.719, "beta": 106.22}, "sites": [["C", "2a", 0, 0.0104, 0], ["C", "2a", 0.1153, 0.0529, 0.8521], ["C", "2a", 0.2639, 0.1248, 0.0685], ["C", "2a", 0.6927, 0.4801, 0.7884], ["C", "2a", 0.742, 0.3508, 0.8747], ["C", "2a", 0.8556, 0.3917, 0.7279], ["H", "2a", 0.0219, 0.2316, 0.496], ["H", "2a", 0.1778, 0.1196, 0.7215], ["H", "2a", 0.5565, 0.4166, 0.0892], ["H", "2a", 0.5331, 0.3529, 0.2654], ["H", "2a", 0.6218, 0.4076, 0.9229], ["H", "2a", 0.8271, 0.0567, 0.0289], ["O", "2a", 0.3028, 0.1273, 0.381], ["O", "2a", 0.361, 0.0032, 0.1451], ["O", "2a", 0.3744, 0.3565, 0.039], ["O", "2a", 0.8322, 0.4864, 0.646], ["N", "2a", 0.0577, 0.1838, 0.7646], ["N", "2a", 0.9434, 0.1412, 0.9063]], "relaxed_in": "r²SCAN+rVV10", "before_relaxation": {"source": "a measured one from the Crystallography Open Database", "space_group": "Pc", "cell": {"a": 5.1, "b": 4.627, "c": 15.011, "beta": 107.09}, "sites": [["C", "2a", 0, 0.0115, 0], ["C", "2a", 0.1019, 0.0479, 0.853], ["C", "2a", 0.2497, 0.1316, 0.0697], ["C", "2a", 0.6869, 0.4613, 0.7905], ["C", "2a", 0.7412, 0.341, 0.8751], ["C", "2a", 0.8396, 0.3753, 0.7297], ["H", "2a", 0.0232, 0.1956, 0.4956], ["H", "2a", 0.112, 0.093, 0.7286], ["H", "2a", 0.51, 0.373, 0.0816], ["H", "2a", 0.55, 0.3997, 0.2717], ["H", "2a", 0.6395, 0.3998, 0.9142], ["H", "2a", 0.843, 0.043, 0.0228], ["O", "2a", 0.2866, 0.1268, 0.3805], ["O", "2a", 0.3362, 0.0312, 0.1464], ["O", "2a", 0.3656, 0.3467, 0.0393], ["O", "2a", 0.8113, 0.4587, 0.6499], ["N", "2a", 0.0398, 0.1708, 0.7663], ["N", "2a", 0.9401, 0.1351, 0.9068]]}}, "notes_on_the_results": {"notes": ["DFT reaches this structure both by itself and after a learned potential has taken the relaxation's first steps. No distortion of lower symmetry was looked for, except any that an order of spins or orbitals brings, so the crystal may be unstable against one.", "Its volume ends 6% smaller than in the measured structure from which it began. The calculation leaves out thermal and zero-point expansion.", "The strongest bonds, judged by their lengths, form separate C₆H₆O₄N₂ groups, and the shortest contact between those is H–O at 1.47 Å. Between atoms other than H it is O–O at 2.50 Å.", "The relaxed crystal is itself among the listed phases, and the Materials Project or the COD lists a sample in its space group.", "No moments survive from a start with parallel spins.", "The band gap is indirect, from a point near k = (0.17, 0.5, −0.29) to a point near k = (0.35, 0, −0.24). The least direct gap lies at the zone-boundary point k = (0.5, 0.5, 0). Here k is in the reciprocal axes of the conventional cell."]}, "run_times": {"relaxation_and_ground_state": ["The learned potential PET-MAD, first guess at the structure, which DFT may not use (36 atoms): 18 s on 4 vCPUs (Intel Xeon).", "r²SCAN+rVV10 single point, 2 runs (36 atoms, 32 k-points, spin-polarised): 8 to 13 s each on 16 vCPUs (AMD EPYC).", "r²SCAN+rVV10 relaxation, 4 runs (36 atoms): from 12 s (18 k-points, 5 steps) to 21 s (32 k-points, 12 steps) on 16 vCPUs (AMD EPYC), summing to 61 s.", "r²SCAN+rVV10 single point with band energies, 2 runs (36 atoms, 32 k-points): 9 s (bands at 35 k-points) and 18 s (bands at 78 k-points) on 16 vCPUs (AMD EPYC).", "Together these used 30 vCPU-minutes."]}}